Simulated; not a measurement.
{"formula": "MoO3", "space_group": "Pc", "property": "dielectric response", "method": {"name": "r²SCAN perturbation theory for the field, and r²SCAN+rVV10 finite displacements for the vibrations, at 0 K", "program": "dft"}, "notes": ["The indices and the reflectance, at normal incidence, hold well below the gap and above the vibrations, and the polarisability is by Clausius and Mossotti's relation. A single permittivity is a mean over directions, and the single index and the reflectance follow from the mean electronic permittivity. The principal indices are listed lowest first, and the birefringence is their spread.", "Tensors have x along a and y in the plane of a and b, and a Born tensor is that of the atom at its site's listed position, with a row for each direction of the field. An element's sites are numbered in the structure's order.", "The listed frequencies are harmonic, at Γ and transverse, with each degenerate set given once. Stability away from Γ wasn't calculated.", "The remaining notes are on the crystal's structure and ground state.", "The gap in r²SCAN+rVV10 is typically 20 to 30% too narrow, by our tests."], "caution": "Some of these results are doubtful; see the notes after them.", "structure": {"cell": {"a": 8.363, "b": 4.878, "c": 5.328, "beta": 112.34}, "sites": [["Mo", "2a", 0, 0.23, 0], ["Mo", "2a", 0.4989, 0.2696, 0.2446], ["O", "2a", -0.024, 0.5398, 0.1695], ["O", "2a", 0.107, -0.0299, 0.8019], ["O", "2a", 0.2937, 0.39, 0.1203], ["O", "2a", 0.482, 0.0244, 0.9339], ["O", "2a", 0.6026, 0.5064, 1.0299], ["O", "2a", 0.8024, 0.0815, 0.8817]], "relaxed_in": "r²SCAN+rVV10", "starting_structure": "a calculated one from the Materials Project"}, "values": {"static_permittivity": 31.7, "electronic_permittivity": 5.52, "ionic_permittivity": 26.2, "refractive_index": 2.35, "principal_refractive_indices": [1.945, 2.504, 2.553], "birefringence": 0.608, "reflectance_below_the_gap": 0.162, "electronic_polarisability_Å3_per_formula_unit": 7.21, "static_permittivity_tensor": [[7.19, 0, -6.13], [0, 60.9, 0], [-6.13, 0, 27.1]], "electronic_permittivity_tensor": [[3.93, 0, -0.58], [0, 6.52, 0], [-0.58, 0, 6.13]], "born_charges_e": [{"site": "Mo1", "mean": 6.95, "tensor": [[4.3, 0.13, -0.84], [-1.51, 8.61, -1.32], [-0.67, 1.09, 7.95]]}, {"site": "Mo2", "mean": 7.07, "tensor": [[4.06, -0.2, -1.05], [1.62, 9.0, 1.09], [-0.97, -0.67, 8.15]]}, {"site": "O1", "mean": -2.93, "tensor": [[-1.04, 0.89, 0.92], [1.02, -4.43, -2.51], [1.01, -2.48, -3.33]]}, {"site": "O2", "mean": -2.59, "tensor": [[-1.17, 0.44, 0.48], [0.46, -3.15, -2.34], [0.65, -2.01, -3.46]]}, {"site": "O3", "mean": -1.38, "tensor": [[-2.12, 0.2, -0.56], [0.34, -0.87, 0.19], [-1.01, 0.22, -1.15]]}, {"site": "O4", "mean": -2.98, "tensor": [[-1.02, 0.88, 0.99], [0.94, -4.45, -2.58], [1.07, -2.65, -3.46]]}, {"site": "O5", "mean": -2.73, "tensor": [[-1.18, -0.44, 0.57], [-0.53, -3.49, 2.62], [0.76, 2.1, -3.52]]}, {"site": "O6", "mean": -1.41, "tensor": [[-1.82, -0.77, -0.5], [-0.76, -1.22, -0.27], [-0.85, -0.57, -1.18]]}], "infrared_active_frequencies_cm-1": [46, 64, 81, 103, 104, 115, 136, 188, 197, 209, 211, 224, 236, 241, 247, 262, 278, 284, 293, 296, 306, 312, 315, 346, 361, 387, 390, 429, 431, 435, 444, 449, 463, 599, 601, 645, 662, 711, 731, 884, 894, 946, 987, 1006, 1021], "permittivity_that_each_adds": [1.36, 0.11, 0.01, 0.15, 0.01, 10.1, 0.04, 0.72, 1.02, 0.02, 0.01, 0.19, 0.58, 0.74, 2.72, 0.01, 0.34, 1.03, 0.69, 0.98, 0.88, 0.06, 0.09, 0.11, 0.1, 0.04, 0.0, 0.05, 0.1, 0.19, 0.01, 0.01, 0.02, 0.92, 1.06, 1.09, 0.35, 0.04, 0.04, 0.05, 0.01, 0.16, 0.01, 0.0, 0.0], "other_optical_frequencies_cm-1": [], "highest_polar_longitudinal_frequency_cm-1": 1022}, "measured": ["Measured on MoO3 (Pnma): electronic permittivity 5 (300 K, average over directions).", "Measured on MoO3 (Pnma): electronic permittivity 5.31.", "Measured on MoO3 (Pnma): electronic permittivity 5.7.", "Measured on MoO3 (Pnma): highest zone-centre phonon 1000 cm⁻¹ (298 K, b_u Mo-O1 stretch, infrared spectroscopy).", "Measured on MoO3 (orthorhombic alpha, Pnma): highest zone-centre phonon 994 cm⁻¹ (powder, micro-Raman).", "Measured on MoO3 (Pnma): highest zone-centre phonon 996 cm⁻¹ (298 K, b_u Mo-O1 stretch, infrared spectroscopy).", "Measured on MoO3 (Pnma): refractive index 2.3.", "Measured on MoO3 (phase not stated): static permittivity 12 (77 K, at 10 kHz).", "Measured on MoO3 (Pnma): static permittivity 35 (298 K).", "Measured on MoO3 (Pnma): static permittivity 17 (at 1 kHz)."], "ground_state": {"method": "r²SCAN+rVV10", "program": "dft", "energy_above_hull_meV_per_atom": 79, "magnetic_order": "none"}, "notes_on_the_results": {"notes": ["Light that passes straight through the layers has indices of 2.486 and 2.553, which differ by 0.067.", "For a field straight across the layers the static permittivity is 5.75. Of the 26.2 that the ions add to the mean permittivity, 10.1 comes from the vibration at 115 cm⁻¹ (kinetic energy 59% Mo and 41% O) and 2.72 from that at 247 cm⁻¹ (78% O and 22% Mo). The lowest vibration that adds 0.1 or more is at 46 cm⁻¹ (70% Mo and 30% O), and adds 1.36. The polar vibrations' mean frequency, weighted by what each adds and taken over inverse squares, is 127 cm⁻¹.", "The lowest optical vibration's kinetic energy is 70% Mo and 30% O, and the highest one's 86% O and 14% Mo.", "In this method a strain lowers the structure's energy, so it is mechanically unstable, and these values are for it undistorted.", "The remaining notes are on the crystal's structure and ground state.", "The crystal's relaxation moved far from the starting structure.", "The crystal lies 79 meV per atom above another structure of this formula, in space group P2_1/c.", "Another structure of this formula, a measured one (COD 9014987) in space group Pnma, lies 55 meV per atom below the crystal."], "on_the_method": {"known_error": "In our tests against measurements, in r²SCAN, electronic permittivities over 5, in transition metals' compounds, were typically 16% too high (12 crystals), and static ones from 20 to 40 were 16% off (20, mostly measured at room temperature)."}}, "run_times": {"this_property": ["r²SCAN+rVV10 finite-difference Γ-point phonons with their ground state (16 atoms, 72 k-points): 2.4 min on 16 vCPUs (AMD EPYC).", "r²SCAN DFPT permittivity and Born charges with their ground state (16 atoms, 72 k-points, further k-points of its own for the field's response): 60 s on 16 vCPUs (AMD EPYC).", "Together these used 54 vCPU-minutes."]}}